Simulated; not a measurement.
{"formula": "TiFeCoNi", "space_group": "Pmmm", "property": "electric field gradients and quadrupole couplings", "method": {"name": "r²SCAN", "program": "our DFT code", "known_error": "In our tests on 74 crystals, none a known magnet or with a U, 83 quadrupole couplings lay typically 10% from the measured ones, but small ones can be far off, and in four salts with nearly degenerate d orbitals Fe's Mössbauer splittings were mostly 1.6 to 3 times too large."}, "notes": ["The gradients are for atoms at rest. Vzz is the tensor's principal value of largest size. A coupling is the size of eQVzz/h, for the isotope's tabulated quadrupole moment Q (Stone, IAEA, INDC(NDS)-0833, 2021).", "The gradient at Ni is less sure than the known error says. In our repeats of gradients over 0.3 × 10²¹ V/m² that passed our other checks, our DFT code's and VASP's sizes differed by over a quarter at 17 of 48 sites of Ni and 12 of 44 of Ir, against 4% of all others.", "The gradients are those of the magnetic state, whose order, uneven filling of the orbitals or slight distortion can give a site a gradient or an asymmetry that the structure's symmetry forbids. Where it makes a site's atoms differ, the largest is given. An NQR line leaves out the hyperfine field of that order, which would split it.", "The remaining notes are on the crystal's structure and ground state.", "r²SCAN puts the magnetic metals Cr, Fe and Co too low in energy beside many of their compounds, so one that has been made can seem unstable, most of all where that element is among its competing phases.", "r²SCAN can give a metal moments that are too large, or that the real one lacks, and can choose the wrong order."], "caution": "Some of these results are doubtful; see the notes after them.", "values": {"sites": {"Ti": {"Vzz_1e21_V_per_m2": 0.4, "asymmetry": 0.43, "isotope": "49Ti", "quadrupole_coupling_size_MHz": 2.37, "highest_NQR_line_MHz": 0.498}, "Fe": {"Vzz_1e21_V_per_m2": 4.1, "asymmetry": 0.39}, "Co": {"Vzz_1e21_V_per_m2": 2.09, "asymmetry": 0.62, "Vzz_axis": "along a", "isotope": "59Co", "quadrupole_coupling_size_MHz": 21.2, "highest_NQR_line_MHz": 4.36}, "Ni": {"Vzz_1e21_V_per_m2": -2.27, "asymmetry": 0.04, "isotope": "61Ni", "quadrupole_coupling_size_MHz": 8.88, "highest_NQR_line_MHz": 4.44}}}, "structure": {"cell": {"a": 3.471, "b": 3.721, "c": 3.68}, "sites": [["Ti", "1a", 0, 0, 0], ["Fe", "1g", 0, 0.5, 0.5], ["Co", "1f", 0.5, 0.5, 0], ["Ni", "1d", 0.5, 0, 0.5]], "relaxed_in": "r²SCAN", "starting_structure": "a calculated one from the Alexandria database"}, "ground_state": {"method": "r²SCAN", "program": "our DFT code", "energy_above_hull_meV_per_atom": 108, "magnetic_order": "ferrimagnetic"}, "notes_on_the_results": {"notes": ["By Löwdin's projections, Co's d orbitals hold 7.85 electrons, and dxy + dx²−y² − (dxz + dyz)/2 − dz² is +0.05, with z along the axis of Vzz. These counts move charge from anions to cations, so they compare only between sites with like neighbours, and to about 0.03 electron. A positive imbalance makes Vzz more positive, but uneven p orbitals, which aren't counted, often outweigh it.", "At Ti, Fe and Ni, a coarser mesh of k-points may change the gradient by up to a quarter, or by 0.04 × 10²¹ V/m² where it is small."]}, "run_times": {"this_property": ["Our DFT code, r²SCAN single point with electric field gradients, 2 runs (4 atoms, spin-polarised): 95 s (8,160 k-points) and 2.6 min (20,160 k-points) on 16 vCPUs (AMD EPYC).", "Our DFT code, r²SCAN single point (4 atoms, 4,368 k-points, spin-polarised): 51 s on 16 vCPUs (AMD EPYC).", "Together these used 80 vCPU-minutes."]}}